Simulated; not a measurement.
{"formula": "YScAu6", "space_group": "Pmm2", "property": "surface energy and work function", "of": {"face": "(0 0 1)", "terminations": ["2 Au, with Au at 0.82 Å beneath it as cut", "2 Au, with YAu at 0.91 Å beneath it as cut"]}, "method": {"name": "r²SCAN on a slab", "program": "dft", "known_error": "In our r²SCAN tests, work functions were 0.2 eV too low on average and up to 0.7 (37 faces of 16 crystals), and five elements' mean surface energies within 21% of measurement; compounds' are untested."}, "notes": ["The surface stress is rough: in our test on one face of a metal, it went from 0.8 to 1.9 N/m with the mesh and the thickness.", "The cut breaks 26.7 Au–Au (2.92 to 2.96 Å), 6.7 Sc–Au (2.97 Å) and 6.7 Y–Au (3.01 Å) bonds per nm², for the two new faces together.", "The slab's two sides differ, so its energy and stress are their means, and any pair of numbers is in the order of the terminations.", "The slab is bare and stoichiometric. A learned potential (PET-OMat) chose its cut and starting positions, from which r²SCAN relaxed it, with its middle held. A reconstruction may have been missed, and no other thickness was tried.", "The values leave out spin–orbit coupling."], "values": {"mean_surface_energy_J_per_m2": 1.05, "work_function_eV": [4.45, 4.24], "mean_tensile_surface_stress_averaged_over_directions_N_per_m": 1.9, "outer_atoms_move_out_from_slab_middle_A": [{"Au": -0.03}, {"Au": -0.12}]}, "structure": {"cell": {"a": 4.92, "b": 6.085, "c": 5.051}, "sites": [["Y", "1a", 0, 0, 0], ["Sc", "1d", 0.5, 0.5, 0.3133], ["Au", "1b", 0, 0.5, 0.0024], ["Au", "1c", 0.5, 0, 0.3328], ["Au", "2g", 0, 0.2637, 0.4958], ["Au", "2h", 0.5, 0.2559, 0.8218]], "relaxed_in": "r²SCAN", "starting_structure": "a calculated one from the Open Quantum Materials Database", "slab": {"atoms": 24, "thickness_A": 15.2, "surface_cell": {"a": 4.92, "b": 6.08, "gamma": 90.0}}}, "ground_state": {"method": "r²SCAN", "program": "dft", "energy_above_hull_meV_per_atom": 13, "magnetic_order": "none"}, "run_times": {"this_property": ["The learned potential PET-OMat, first guess at the structure, which DFT may not use (8 atoms): 12 s on 4 vCPUs (AMD EPYC).", "The learned potential PET-OMat, screening and relaxations of candidate slabs, 3 runs (at most 112 atoms): from 30 s (1 face) to 2.5 min (13 faces) on 16 vCPUs, summing to 3.7 min.", "r²SCAN relaxation in a fixed cell, 5 runs (cell with vacuum): from 58 s (24 atoms, 48 k-points, 4 steps) to 4.4 min (48 atoms, 32 k-points, 6 steps) on 16 vCPUs (Intel Xeon), summing to 12 min.", "r²SCAN single point, 9 runs: from 13 s (8 atoms, 11×11×11 k-mesh) to 3.1 min (48 atoms, 66 k-points, cell with vacuum) on 16 vCPUs, summing to 9.3 min.", "Together these used 6.8 vCPU-hours.", "These runs were for 5 cuts of its faces together."]}}